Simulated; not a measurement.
{"formula": "BaTaS3", "space_group": "P6_3/mmc", "property": "Seebeck coefficient against doping and temperature", "of": {"carriers": "electrons"}, "method": {"name": "Boltzmann equation at a constant relaxation time, on HSE06's bands with spin–orbit coupling, as our own script fitted them to its levels and r²SCAN's", "program": "The DFT code and BoltzTraP2 26.3.1", "known_error": "In our tests on five undoped semimetals at 300 K, it had the wrong sign in two, and missed the measured coefficients by 8 to 79 μV/K, while it gave another, Fe₂VAl, a false gap of about 1 eV. In later tests with the DFT code on ScAs and WSi₂, whose bands overlap by over 1 eV, it had the right signs, and missed their small coefficients by up to 7 μV/K. Our only test on a doped crystal whose bands overlap by over 0.1 eV in r²SCAN was Cu₃SbSe₄, which is really a semiconductor, and there it missed measured coefficients by up to 370 μV/K."}, "notes": ["BoltzTraP2 interpolated the bands from 584 k-points that symmetry leaves distinct, and misses further points near the edges by about 12 meV.", "Each mass is that of one parabolic band with as many electrons and the same conductivity or Seebeck coefficient. Those are of the electrons alone, and count the undoped crystal's own among them.", "The values without an axis are for grains of all orientations side by side.", "While one sign of carrier conducts, the coefficient depends on how the relaxation time changes with energy, and not on its length. The second set of values has scattering in proportion to the density of states, which in doped crystals missed measurements by more, nearly always falling short, and sometimes had the wrong sign. Among undoped semimetals it had the measured sign in CoSi, NbP, NbAs, TaAs and ScAs, but on r²SCAN's bands not in Fe₂VAl.", "Doping only moves the Fermi level in the static crystal's bands, which is crude at 10²¹ per cm³. Phonon drag and polarons are left out, and whether the crystal can be so doped or so heated isn't calculated."], "caution": "Some of these results are doubtful; see the notes after them.", "values": {"seebeck_coefficient_microvolt_per_K": null}, "structure": {"cell": {"a": 6.924, "c": 5.701}, "sites": [["Ba", "2c", "1/3", "2/3", 0.25], ["Ta", "2a", 0, 0, 0], ["S", "6h", 0.8305, 0.661, 0.25]], "relaxed_in": "r²SCAN", "starting_structure": "a measured one from the Crystallography Open Database"}, "ground_state": {"method": "r²SCAN", "program": "dft", "energy_above_hull_meV_per_atom": 14, "magnetic_order": "none"}, "notes_on_the_results": {"notes": ["The fit to HSE06's levels misses by more than our check allows. So the figures are only a guide, and aren't counted as this crystal's values.", "The bands are r²SCAN's, corrected by a fit to HSE06's own levels at 66 k-points. Near the edges the fit misses a point that is left out of it by about 83 meV, on average.", "The bands have an overlap of 0.55 eV, against an overlap of 0.50 eV in r²SCAN with spin–orbit coupling. A narrow gap or an overlap can change much with the method, and these results with it. HSE06 was made self-consistent on a thin k-mesh, which can widen a narrow gap by about 0.05 eV.", "Within 0.3 eV of their bottom, the conduction bands have minima at A (one valley), at Γ (one valley, 0.11 eV higher) and at Γ (one valley, 0.24 eV higher). Near the valence band's top the fit misses one of HSE06's own levels by 69 meV. Near the conduction band's bottom the fit misses one of HSE06's own levels by 29 meV, so a valley there may be only the fit's, and the electrons' masses and coefficients may be well off. Valleys with a barrier of under 15 meV between them count as one.", "If the real crystal has a gap, even HSE06 may leave it too narrow or closed, since the structure was relaxed without one, which can move the bonds that set it.", "The undoped crystal's own electrons and holes change the coefficient by 10 μV/K or more up to 10²¹ per cm³ at 300 K, up to 10²¹ at 600 K and up to 10²¹ at 900 K, and the second set's often at heavier doping and lower temperature too. Those values, of which some even have their sign reversed, hang on the overlap, and on giving electrons and holes the same relaxation time.", "The undoped values hang on the overlap, and the coefficient above all on the assumption that electrons and holes have the same relaxation time.", "The highest power factor is sought among the dopings of 10¹⁷ to 10²¹ per cm³ that give the coefficient the carriers' own sign, and leave the Fermi level within 0.5 eV of the overlap. At 300 K it is still rising at one of those limits. At 600 and 900 K there is no such doping. At 300 K its coefficient is under 100 μV/K in size, so the carriers' own conduction of heat would leave a poor thermoelectric."]}, "run_times": {"this_property": ["r²SCAN+SOC single point with band energies, 10 runs (10 atoms, 288 k-points): from 12 s (bands at 6 k-points) to 46 s (bands at 156 k-points) on 16 vCPUs (AMD EPYC), summing to 4.5 min.", "Gaussian-process model of a hybrid's correction to the bands, 5 runs: 2 s each on 4 vCPUs (Intel Xeon), summing to 10 s.", "HSE06+SOC single point with band energies, 4 runs (10 atoms, 3×3×3 k-mesh, light settings): from 1.7 min to 2.0 min (both of those: bands at 14 k-points) on 16 vCPUs (AMD EPYC), summing to 7.5 min.", "BoltzTraP2, band interpolation and Boltzmann transport (10 atoms, 6 bands, 584 irreducible k-points): 16 s on 4 vCPUs (Intel Xeon).", "BoltzTraP2, band interpolation and search for valleys (10 atoms, 6 bands, 584 irreducible k-points): 14 s on 4 vCPUs (Intel Xeon).", "Together these used 3.3 vCPU-hours."]}}